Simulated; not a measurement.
{"formula": "NiFe2O4", "space_group": "Imma", "property": "the electronic and static permittivities, Born charges and optical vibrations at Γ", "method": {"name": "the dielectric response, starting from the crystal as relaxed in HSEsol", "program": "our DFT code", "run_in": "HSEsol", "as_run": ["Our DFT code calculated the response to a field and the vibrations at Γ by perturbation theory in HSEsol, for the relaxed crystal, in its magnetic order. The force constants come from a coarser k-mesh than usual, on which soft polar vibrations come out too soft."], "by_quantity": ["birefringence: HSEsol, of the electrons alone, at long wavelengths; in size", "refractive index: HSEsol, of the electrons alone, at long wavelengths"], "in_general": "Perturbation theory gives the electronic permittivity and, except in most magnets, the Born charges. Where it can't take the ground state's functional, another stands in. Harmonic vibrations give the ions' part. Against measurements, r²SCAN's electronic permittivity was typically 5% off (HSE06's 2%), at worst 31% high or 66% low, and the top frequency 3%. Across 120 crystals, r²SCAN's static permittivity was typically 4% off below 20, and 21% above. Our DFT code gives the electrons' response and force constants. A repeat uses VASP. Our own scripts take slopes where runs give only forces or Berry phases, impose symmetry and sum rules, find the modes, and apply Gonze and Lee's formulas.", "caveats": ["The real crystal is a cubic inverse spinel, with Ni and Fe mixed on the octahedral sites. This is an ordered model of it, in Imma, whose a and b axes lie at 45° to the cube's."]}, "caution": "Some of these results are doubtful; see the notes after them.", "values": {"electronic_permittivity": 5.5, "static_permittivity": 13.8, "refractive_index": 2.346, "birefringence": 0.062, "lowest_optical_vibration_at_Γ_in_cm⁻¹": 149, "highest_vibration_at_Γ_without_the_longitudinal_shift_in_cm⁻¹": 731, "highest_vibration_at_Γ_with_the_longitudinal_shift_in_cm⁻¹": 731}, "structure": {"cell": {"a": 5.859, "b": 5.839, "c": 8.223}, "sites": [["Ni", "4a", 0, 0, 0], ["Fe", "4c", 0.25, 0.25, 0.25], ["Fe", "4e", 0, 0.25, 0.6213], ["O", "8h", 0, 0.0144, 0.2484], ["O", "8i", 0.241, 0.25, 0.0092]], "relaxed_in": "HSEsol", "starting_structure": "a calculated one from the Materials Project"}, "notes_on_the_results": {"notes": ["Our DFT code calculated the response to a field and the vibrations at Γ by perturbation theory in HSEsol, for the relaxed crystal, in its magnetic order. The force constants come from a coarser k-mesh than usual, on which soft polar vibrations come out too soft.", "Electronic permittivity ε∞, with the ions held: 5.62 along a, 5.33 along b and 5.57 along c, with a mean of 5.50. Well below the gap and above the vibrations, the mean gives a refractive index of 2.346, and the birefringence is 0.062.", "Born charges in e, as means over directions: Ni +1.88 (principal values +1.58, +2.03 and +2.04), Fe1 +3.88 (principal values +3.41, +4.04 and +4.18), Fe2 +3.33, O1 −2.34 (principal values −3.15, −2.15 and −1.74), O2 −2.20 (principal values −3.13, −1.90 and −1.57).", "Static permittivity, with the ions free and the cell held: 15.9 along a, 12.3 along b and 13.1 along c, with a mean of 13.8. Of the 8.28 that the ions add to the mean, 1.55 comes from the vibration at 337 cm⁻¹ (kinetic energy 50% O, 33% Ni and 17% Fe), 1.16 from that at 381 cm⁻¹ (70% O, 18% Ni and 12% Fe) and 1.09 from that at 379 cm⁻¹ (53% O, 26% Ni and 20% Fe). The lowest vibration that adds 0.1 or more is at 152 cm⁻¹ (67% Fe and 24% Ni), and adds 0.28. The polar vibrations' mean frequency, weighted by what each adds and taken over inverse squares, is 310 cm⁻¹.", "Optical vibrations at Γ, without the longitudinal shift, run from 149 to 731 cm⁻¹, and number 39. The lowest one's kinetic energy is 74% Fe and 19% Ni, and the highest one's 100% O. With the field that a long polar wave brings, the polar vibrations reach 727 cm⁻¹ at most, so the highest frequency is still the 731 of one that isn't polar."]}, "run_times": {"this_calculation": ["Our DFT code, HSEsol DFPT Γ-point phonons with their ground state (14 atoms, 3×3×3 k-mesh, spin-polarised): 30 min on 16 vCPUs (AMD EPYC).", "Our DFT code, HSEsol single point (14 atoms, 4×4×4 k-mesh, spin-polarised): 72 s on 16 vCPUs (AMD EPYC).", "Our DFT code, HSEsol DFPT permittivity and Born charges with their ground state (14 atoms, 4×4×4 k-mesh, spin-polarised): 9.9 min on 32 vCPUs (Intel Xeon).", "Together these used 14 vCPU-hours."]}}